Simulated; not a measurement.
{"formula": "MgNiZn2", "space_group": "I4/mmm", "property": "Bader charges", "method": {"name": "r²SCAN, with Bader's analysis of the density", "program": "our DFT code", "known_error": "In our tests on over 100 crystals, our DFT code's and VASP's mean charges of an element differed by 0.01 e in the median, and by about 0.3 e at most, in perchlorates, where our DFT code's match a calculation with all the electrons."}, "notes": ["A Bader charge is not an oxidation state: in a salt it's usually smaller, and in an alloy it also counts how the atoms share the space.", "Our own script averages the atoms' charges, and gives any maximum of the density on a bond between two like atoms of a non-metal or metalloid to those atoms.", "Electrons between the atoms, as in an electride, count as an atom's unless the density has a maximum there."], "values": {"mean_charges_e": {"Mg": 1.58, "Ni": -0.84, "Zn": -0.37}, "mean_basin_volumes_Å3": {"Mg": 5.3, "Ni": 17.0, "Zn": 16.0}}, "structure": {"cell": {"a": 3.711, "c": 7.889}, "sites": [["Mg", "2a", 0, 0, 0], ["Ni", "2b", 0, 0, 0.5], ["Zn", "4d", 0, 0.5, 0.25]], "relaxed_in": "r²SCAN", "starting_structure": "a calculated one from the Alexandria database"}, "ground_state": {"method": "r²SCAN", "program": "our DFT code", "energy_above_hull_meV_per_atom": 89, "magnetic_order": "none"}, "run_times": {"this_property": ["Our DFT code, r²SCAN single point with Bader charges (4 atoms, 3,888 k-points): 23 s on 4 vCPUs (Intel Xeon)."]}}